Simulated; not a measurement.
{"formula": "Ca4Ni2RuC5", "space_group": "C2/m", "property": "electric field gradients and quadrupole couplings", "method": {"name": "r²SCAN", "program": "our DFT code", "known_error": "In our tests on 74 crystals, none a known magnet or with a U, 83 quadrupole couplings lay typically 10% from the measured ones, but small ones can be far off, and in four salts with nearly degenerate d orbitals Fe's Mössbauer splittings were mostly 1.6 to 3 times too large."}, "notes": ["The gradients are for atoms at rest. Vzz is the tensor's principal value of largest size. A coupling is the size of eQVzz/h, for the isotope's tabulated quadrupole moment Q (Stone, IAEA, INDC(NDS)-0833, 2021). A site's number counts its element's sites in the structure's order.", "The gradient at Ni is less sure than the known error says. In our repeats of gradients over 0.3 × 10²¹ V/m² that passed our other checks, our DFT code's and VASP's sizes differed by over a quarter at 17 of 48 sites of Ni and 12 of 44 of Ir, against 4% of all others.", "The gradients are those of the magnetic state, whose order, uneven filling of the orbitals or slight distortion can give a site a gradient or an asymmetry that the structure's symmetry forbids. Where it makes a site's atoms differ, the largest is given. An NQR line leaves out the hyperfine field of that order, which would split it."], "caution": "Some of these results are doubtful; see the notes after them.", "structure": {"cell": {"a": 11.036, "b": 3.902, "c": 9.69, "beta": 112.6}, "sites": [["Ca", "4i", 0.1, 0, 0.3946], ["Ca", "4i", 0.253, 0, 0.8374], ["Ni", "4i", 0.4593, 0, 0.166], ["Ru", "2a", 0, 0, 0], ["C", "2b", 0, 0.5, 0], ["C", "4i", 0.3276, 0, 0.3919], ["C", "4i", 0.3978, 0, 0.312]], "relaxed_in": "r²SCAN", "starting_structure": "a calculated one, made by putting other elements into a structure from the Materials Project or the Crystallography Open Database and relaxing it with the learned potential PET-OMat"}, "values": {"sites": {"Ca1": {"Vzz_1e21_V_per_m2": -2.42, "asymmetry": 0.85, "Vzz_axis": "at 55° to its shortest bond (to C)", "isotope": "43Ca", "quadrupole_coupling_size_MHz": 2.38, "highest_NQR_line_MHz": 0.471}, "Ca2": {"Vzz_1e21_V_per_m2": -3.19, "asymmetry": 0.7, "Vzz_axis": "towards a neighbouring C", "isotope": "43Ca", "quadrupole_coupling_size_MHz": 3.15, "highest_NQR_line_MHz": 0.64}, "Ni": {"Vzz_1e21_V_per_m2": 7.24, "asymmetry": 0.31, "isotope": "61Ni", "quadrupole_coupling_size_MHz": 28.4, "highest_NQR_line_MHz": 14.4}, "Ru": {"Vzz_1e21_V_per_m2": -19.8, "asymmetry": 0.92, "isotope": "101Ru", "quadrupole_coupling_size_MHz": 220, "highest_NQR_line_MHz": 59.0}, "C1": {"Vzz_1e21_V_per_m2": 3.5, "asymmetry": 0.37}, "C2": {"Vzz_1e21_V_per_m2": -4.68, "asymmetry": 0.05}, "C3": {"Vzz_1e21_V_per_m2": -5.47, "asymmetry": 0.02}}}, "ground_state": {"method": "r²SCAN", "program": "our DFT code", "energy_above_hull_meV_per_atom": 40, "magnetic_order": "ferromagnetic", "kind_of_order_is_decided_in_this_method": false}, "notes_on_the_results": {"notes": ["At Ni, Ru, C1, C2 and C3, a coarser mesh of k-points may change the gradient by up to a quarter, or by 0.04 × 10²¹ V/m² where it is small.", "Where the asymmetry is near 1, Vzz's sign and axis say little.", "The remaining notes are on the crystal's structure and ground state.", "The magnetic order is undecided, since the lowest states are too close to rank with confidence. DFT often gives a metal weak moments that the real one lacks, so this one's may not be real."]}, "run_times": {"this_property": ["Our DFT code, r²SCAN single point with electric field gradients, 2 runs (12 atoms, spin-polarised): 34 s (540 k-points) and 64 s (1,024 k-points) on 16 vCPUs (AMD EPYC)."]}}